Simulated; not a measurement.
{"formula": "AuScAs2O7", "space_group": "C2", "property": "effective masses", "method": {"name": "r²SCAN without spin–orbit coupling or phonons, as the bare bands' conductivity masses, averaged over each edge's carriers at 300 K", "program": "The DFT code and BoltzTraP2 26.3.1", "known_error": "We have no test on bands as narrow as its holes', whose masses depend strongly on the functional, and whose real carriers often hop as small polarons, while in our tests the electrons' masses of 12 semiconductors were 8% off HSE06's."}, "notes": ["A carrier's mass is the harmonic mean over directions.", "The distance to the next band is the least at one k-point, among the states within 0.1 eV of the edge.", "Spin–orbit coupling on its heavy atoms can change the masses markedly.", "Coordinates of k are in the reciprocal axes of the conventional cell.", "The remaining notes are on the crystal's structure and ground state.", "In our tests on compounds of Rh, Ir, Pd, Pt or Au with oxygen or a halogen, the gap in r²SCAN was typically 30 to 50% narrower than HSE06's, which may itself be too wide.", "With spin–orbit coupling a gap in r²SCAN is usually too narrow, so it needn't be nearer the real one than the gap without."], "caution": "The crystal's structure or ground state is in some doubt; see the notes after the results.", "values": {"electron_mass_mₑ": 0.54, "electron_masses_by_direction_mₑ": {"at 6° from [101]": 0.41, "at 22° from c": 0.6, "along b": 0.7}, "electron_density_of_states_mass_mₑ": 0.55, "effective_density_of_conduction_states_at_300_K_per_cm3": 1e+19, "conduction_bottom_at": "Γ", "distance_to_the_next_conduction_band_eV": 1.56, "hole_mass_mₑ": 4.8, "hole_masses_by_direction_mₑ": {"at 5° from the normal to the ab plane": 2.1, "at 5° from a": 11, "along b": 16}, "hole_density_of_states_mass_mₑ": 8.3, "effective_density_of_valence_states_at_300_K_per_cm3": 5.9e+20, "valence_top_at": "near k = (0.47, 0, −0.42)", "distance_to_the_next_valence_band_eV": 0.32}, "structure": {"cell": {"a": 7.041, "b": 8.383, "c": 5.055, "beta": 101.44}, "sites": [["Au", "2a", 0, 0, 0], ["Sc", "2a", 0, 0.5478, 0], ["As", "4c", 0.2157, 0.2144, 0.4273], ["O", "2b", 0, 0.1367, 0.5], ["O", "4c", 0.1284, 0.7264, 0.2795], ["O", "4c", 0.1634, 0.3809, 0.2514], ["O", "4c", 0.2217, 0.5634, 0.7671]], "relaxed_in": "r²SCAN", "starting_structure": "a calculated one from the Open Quantum Materials Database"}, "ground_state": {"method": "r²SCAN", "program": "dft", "energy_above_hull_meV_per_atom": 104, "magnetic_order": "none"}, "notes_on_the_results": {"notes": ["The remaining notes are on the crystal's structure and ground state.", "The crystal's relaxation moved far from the starting structure."]}, "run_times": {"this_property": ["r²SCAN single point with band energies, 2 runs (11 atoms, 75 k-points): 10 s (bands at 1 k-point) and 25 s (bands at 116 k-points) on 4 vCPUs (AMD EPYC).", "r²SCAN single point with band energies, 4 runs (11 atoms, 75 k-points): from 9 s (bands at 134 k-points) to 19 s (bands at 320 k-points) on 16 vCPUs (AMD EPYC), summing to 54 s.", "BoltzTraP2, band interpolation and Boltzmann transport (11 atoms, 3 bands, 500 irreducible k-points): 7 s on 4 vCPUs (AMD EPYC).", "Together these used 17 vCPU-minutes."]}}